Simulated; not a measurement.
{"formula": "Ti6PtAu", "space_group": "Pm-3", "property": "electric field gradients and quadrupole couplings", "method": {"name": "r²SCAN", "program": "dft", "known_error": "In our tests on 74 crystals, none a known magnet or with a U, 83 quadrupole couplings lay typically 10% from the measured ones, but small ones can be far off, and in four salts with nearly degenerate d orbitals Fe's Mössbauer splittings were mostly 1.6 to 3 times too large."}, "notes": ["The gradients are for atoms at rest. Vzz is the tensor's principal value of largest size. A coupling is the size of eQVzz/h, for the isotope's tabulated quadrupole moment Q (Stone, IAEA, INDC(NDS)-0833, 2021).", "Spin–orbit coupling is left out, which can move the gradients at and beside Pt and Au. In our tests it moved some heavy elements' by next to nothing, and Bi's in Bi₂Se₃ by over half.", "The gradients are those of the magnetic state, whose order, uneven filling of the orbitals or slight distortion can give a site a gradient or an asymmetry that the structure's symmetry forbids. Where it makes a site's atoms differ, the largest is given. An NQR line leaves out the hyperfine field of that order, which would split it."], "caution": "The crystal's structure or ground state is in some doubt; see the notes after the results.", "values": {"sites": {"Ti": {"Vzz_1e21_V_per_m2": 3.97, "asymmetry": 0.52, "Vzz_axis": "along ⟨100⟩ (towards a neighbouring Ti)", "isotope": "49Ti", "quadrupole_coupling_size_MHz": 23.7, "highest_NQR_line_MHz": 4.93}, "Pt": {"Vzz_1e21_V_per_m2": null}, "Au": {"Vzz_1e21_V_per_m2": null}}}, "structure": {"cell": {"a": 5.059}, "sites": [["Ti", "6f", 0.2442, 0, 0.5], ["Pt", "1a", 0, 0, 0], ["Au", "1b", 0.5, 0.5, 0.5]], "relaxed_in": "r²SCAN", "starting_structure": "a calculated one from the Materials Project"}, "ground_state": {"method": "r²SCAN", "program": "dft", "energy_above_hull_meV_per_atom": 2, "magnetic_order": "antiferromagnetic"}, "notes_on_the_results": {"notes": ["In 10²¹ V/m², Vzz comes out as −0.17 (asymmetry 0.00) at Pt and +0.13 (asymmetry 0.00) at Au. That isn't given as a value, since this run lacks the harder PAW data that we use for that element.", "The remaining notes are on the crystal's structure and ground state.", "DFT often gives a metal weak moments that the real one lacks, so this one's may not be real."]}, "run_times": {"this_property": ["r²SCAN single point with electric field gradients, 2 runs (16 atoms, spin-polarised): 27 s (7×7×7 k-mesh) and 54 s (9×9×9 k-mesh) on 16 vCPUs (AMD EPYC)."]}}